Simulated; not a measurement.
{"formula": "HoIr", "space_group": "Pm-3m", "property": "relaxed structure and ground state", "method": {"name": "LDA", "program": "our DFT code", "in_general": "The crystal is relaxed with density functional theory in our DFT code, a plane-wave PAW code, using LDA, the local density approximation, with spin. DFT starts from a learned potential's guess (PET-MAD or PET-OMat) where that lies near the starting structure, and from the starting structure too where the guess goes far. A few collinear magnetic orders are tried wherever a moment survives, and the relaxation keeps the starting symmetry unless such an order lowers it. All this is at 0 K, for perfectly ordered crystals, without zero-point energy, spin–orbit coupling, a Hubbard U or long-range dispersion forces.", "caveats": ["Holding 4f in the core can leave false steps in formation energy against La and Lu, which keep it in the valence. We haven't measured them in LDA. A frozen 4f shell overstates the lanthanides' contraction. In our r²SCAN tests against measured cells, insulators' volumes were typically 2% too large with Pr or Nd and 1 to 2% too small with Dy to Tm, against 0.5% too large with Y, La or Lu.", "Its PAW files were made for PBE, and in tests two programs' LDA formation energies typically differed by 0.01 eV per atom, and by 0.02 in oxides.", "Our PAW files hold the 4f electrons of Ho in the core, as those of a trivalent ion, so its 4f moments and levels are left out unless a method treats that shell by name."]}, "notes": ["Ho is calculated as trivalent, with its 4f electrons held in the core, so their moment and levels are left out. Its PAW file is pslibrary's, regenerated by Quantum ESPRESSO 7.5's atomic code with an added f projector that was set by agreement with VASP.", "Holding 4f in the core can leave false steps in formation energy against La and Lu, which keep it in the valence. We haven't measured them in LDA. A frozen 4f shell overstates the lanthanides' contraction. In our r²SCAN tests against measured cells, insulators' volumes were typically 2% too large with Pr or Nd and 1 to 2% too small with Dy to Tm, against 0.5% too large with Y, La or Lu."], "values": {"volume_Å3_per_atom": 18.46, "density_g_per_cm3": 16.07, "formation_energy_eV_per_atom": -0.857, "band_gap_eV": 0.0, "magnetic_order_without_4f_moments": "none"}, "structure": {"cell": {"a": 3.33}, "sites": [["Ho", "1a", 0, 0, 0], ["Ir", "1b", 0.5, 0.5, 0.5]], "relaxed_in": "LDA", "starting_structure": "a measured one from the Crystallography Open Database", "before_relaxation": {"space_group": "Pm-3m", "cell": {"a": 3.383}, "sites": [["Ho", "1a", 0, 0, 0], ["Ir", "1b", 0.5, 0.5, 0.5]]}}, "measured": ["Measured at an unlisted temperature: a = 3.383 Å (Acta Crystallographica 18, 837, 1965; COD 2310186). The relaxed volume is 4.6% smaller."], "notes_on_the_results": {"notes": ["Relaxed HoIr: space group Pm-3m, 2 atoms in the primitive cell, 18.46 Å³ per atom, 16.07 g/cm³", "Neighbours: Ho has 8 Ir at 2.88 Å and 6 Ho at 3.33 Å. Ir has 8 Ho at 2.88 Å and 6 Ir at 3.33 Å.", "Formation energy: −0.857 eV per atom, from hcp Ho (space group P6_3/mmc) and fcc Ir (space group Fm-3m).", "Magnetism: no moments. No lower state came from starting with parallel spins. Ho's 4f moment is left out, since its 4f electrons are held in the core.", "Band gap (LDA): none, so it is a metal. The density of states at the Fermi level, averaged over about 0.1 eV, is 0.41 per eV per atom."]}, "run_times": {"this_calculation": ["Our DFT code, LDA single point, 4 runs (2 atoms): from 1 s (1,458 k-points, light settings) to 2 s (1,458 k-points, spin-polarised, light settings) on 4 vCPUs (AMD EPYC), summing to 6 s.", "Our DFT code, LDA relaxation, 2 runs (2 atoms): 6 s (2,916 k-points, 5 steps) and 6 s (5,488 k-points, 4 steps) on 4 vCPUs (AMD EPYC).", "Our DFT code, LDA single point with band energies (2 atoms, 1,372 k-points, bands at 204 k-points): 2 s on 4 vCPUs (AMD EPYC).", "Together these used 80 vCPU-seconds."]}}